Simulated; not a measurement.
{"property": "binding of a point defect to a dislocation", "host": "InP", "host_structure": "zinc-blende", "dislocation": "90° Shockley partial", "burgers_vector": "1/6⟨112⟩, 2.41 Å long", "line": "⟨110⟩", "glide_plane": "{111}", "core": "In core", "form": "glide set, with the double-period reconstruction", "defect": "interstitial Be", "series": ["Interstitials at the 90° Shockley partial (In core; double period) in InP, by defect", "Interstitial Be at the dislocations of InP, by dislocation"], "definition": "The defect's energy in the perfect crystal less that at its best place found at the core, each over the same cell without it, so that a positive value means attraction. The defect is defined by the atoms added and removed, and may take any shape. The main value has the Fermi level 64% of the way up each method's own gap, which is about as near to the middle as the clean cores stay neutral in HSE06, and on each side the charge that HSE06 makes stable there, among those found. The cores' own bands keep their filling.", "cell": "A periodic cell of 576 atoms, 16.7 Å long along the line, has two straight dislocations of opposite sign, joined by a ribbon of intrinsic stacking fault. Each lies 20 Å from the nearest other, and the cell was strained to cancel its mean stress, except along the line. The two cores are chemically unlike, and can carry opposite charges, which shifts each one's electrostatic potential. One dislocation takes the defect.", "method": "Plane-wave PAW DFT in our DFT code, at 0 K, with no vibrations or spin–orbit coupling. Every run has a cutoff of 330 eV (the middle of its fade, and below the program's default for many elements) and Gaussian smearing of 0.01 eV. r²SCAN relaxed the structures, at its own lattice. The values in HSE06 and a dielectric-dependent r²SCAN hybrid (10.3% exact exchange, which is 1/ε∞ in r²SCAN) are single points on those. Each supercell's energy follows our DFT code's search for lower electronic states, magnetic ones included. The reference is a perfect supercell of 576 atoms with the same length along the line. Forces are under 0.02 eV/Å, at the k-point (¼, ¼, ¼). Charged cells have Kumagai and Oba's correction, with r²SCAN's static permittivity (a mean of 12.7), and the two cells are aligned by the potential at the atoms farthest from the cores. A charge counts only where our own test finds its carriers bound to the defect, and not spread through the cell or along a core. A carrier that only a hybrid's own relaxation would trap is missed.", "search": "At the core the learned potential PET-MAD made 96 relaxations, from unlike hollows and other places and from random leaps. At each charge of the main search another learned potential relaxed 76 starts. In 112 more in all, the interstitial had changed places with a near atom. DFT relaxed 19 structures: the lowest of those, and at other charges its own lowest. The perfect crystal was searched likewise, with 6 in DFT.", "known_errors": "This kind of calculation missed its small check against measurements. In Si, r²SCAN binds neutral O 44% and neutral B 90% more strongly than measured, and neutral Au 53% more weakly, though measurements average over sites. A weaker check of sites, mostly against images of nitride alloys, passed with 9 of 10: in eight cases in GaN, AlN and diamond (four from one experiment) r²SCAN puts the solute on the observed side of the core, as its size alone would, and in GaN it picks the dislocation that gathers more Al, but not the one that gathers more Mg. Binding energies in other hosts, and the charge levels, are unchecked. In 15 repeats, a cell with 1.8 times the atoms changed r²SCAN's binding by 0.025 eV (3%) on average, and by up to 0.08 eV (20%) for a charged dopant in GaAs. In 5, a longer line changed it by 0.016 eV (1%) on average. In 29 random cases, two searches from different seeds, one twice as wide and neither with exchanges of atoms, gave main values within 0.05 eV in 25. For a vacancy and an interstitial in SiC they differed by 0.6 and 0.7 eV (19 and 66%). In 6 cases the energy at some charge differed by over 0.1 eV, so the other charges and the levels are less sure. On 67 bindings in 14 semiconductors, r²SCAN in VASP differed by 0.024 eV (2%) on average, and at most by 0.18 eV (43%), for Cu in InP. That leaves out five in which VASP ended in another spin state, and those in which it gave no value. In 58 tests of r²SCAN, PBEsol and RPBE on small cells, these settings gave forces within 0.5% of those at 600 eV with the default cores.", "doubts": ["A charged defect's binding here includes the electrostatic potential of a charged line, which depends on the distance to the other core, and in a real crystal on its screening.", "Some of these results are doubtful; see the notes after them."], "charge": {"at_the_core": 2, "in_the_perfect_crystal": 2}, "binding_energy_eV": {"r²SCAN": 1.5, "HSE06": 1.55, "dielectric-dependent r²SCAN hybrid": 1.49}, "agreement": "All find attraction. They span 0.06 eV, or 4% of their mean size.", "by_charge": {"+3": {"r²SCAN at the core": "3 P at 2.15 Å, 1.0 μB, but not stable while the clean core is neutral, so the core itself may hold these carriers", "r²SCAN in the perfect crystal": "not calculated"}, "+2": {"r²SCAN at the core": "3 P + 1 In at 2.16–2.46 Å, 0.0 μB", "r²SCAN in the perfect crystal": "3 P at 2.22 Å, 0.0 μB", "binding_eV": {"r²SCAN": 1.5, "HSE06": 1.55}}, "+1": {"r²SCAN at the core": "leaves electrons in a band", "r²SCAN in the perfect crystal": "3 P at 2.25 Å, 1.0 μB, and metastable, as freeing carriers to a band gains 0.12 eV"}, "0": {"r²SCAN at the core": "leaves electrons in a band", "r²SCAN in the perfect crystal": "leaves electrons in a band"}}, "charge_levels": {"about": "Transitions between the charges that count, in eV above the perfect crystal's valence edge, so with no shallow, hydrogen-like ones. HSE06 has only the charges that r²SCAN makes stable in or near its gap, at the core or in the crystal. The core's are given only within the window in which the clean core stays neutral, as judged by the clean array's bands and by opening a bond to trap two carriers.", "r²SCAN": {"crystal's_gap": 1.03, "in_the_perfect_crystal": "none found", "window": [0.54, 1.03], "at_the_core": "none found", "binding_eV_with_the_Fermi_level_at_the_window's_ends": [1.5, 1.5]}, "HSE06": {"crystal's_gap": 1.36, "in_the_perfect_crystal": "none found", "window": [0.82, 1.35], "at_the_core": "none found", "binding_eV_with_the_Fermi_level_at_the_window's_ends": [1.55, 1.55]}}, "by_place": {"about": "r²SCAN's binding at each unlike place that it relaxed, with the charge +2 there and in the perfect crystal.", "columns": ["x from the core's middle (Å)", "y", "the clean site's volume (% over the crystal's)", "nearest atoms", "binding (eV)"], "rows": [[3.4, 1.2, 1.8, "3 P + 1 In at 2.16–2.46 Å", 1.5], [-0.3, 1.0, 2.8, "3 P at 2.14–2.16 Å", 1.41], [-0.9, 1.5, 2.1, "2 P + 2 In at 2.10–2.61 Å", 1.31], [0.3, 1.5, 2.3, "2 P + 2 In at 2.10–2.62 Å", 1.31], [-0.4, 1.0, 3.0, "3 P at 2.12–2.17 Å", 1.29], [2.2, -3.5, 3.5, "3 P at 2.18–2.27 Å", 0.35], [8.0, -1.2, -0.4, "3 P at 2.18–2.22 Å", 0.32]]}, "structures_in_r²SCAN": {"about": "Of the main states. Atoms are given in Å from the guest, with z along the line, and at the core y normal to {111}. The crystal's nearest neighbours are 2.56 Å apart. An interstitial's clean site is the six nearest atoms of the clean cell. A Löwdin charge depends on its basis, and suits only a comparison of the two places.", "clean_core": {"period_ang": 8.35, "in_8.35_ang_of_line": {"rings_of_3_4_5_or_7_atoms": {"5": 4, "7": 8}, "atoms_without_their_four_usual_neighbours": {"In bonded to 1 In and 3 P": 4}}, "shortest_and_longest_bonds_ang": {"In–P": [2.5, 2.69], "In–In": [2.79, 2.79]}, "least_and_greatest_bond_angle_deg": [94, 139]}, "at_the_core": {"ang_from_the_core's_middle": 3.6, "side": "the extra half-plane's (compressed)", "clean_site's_Voronoi_volume_percent_over_the_crystal's": 1.8, "electron's_potential_energy_at_the_clean_site_over_the_far_atoms'_eV": 0.42, "nearest_atoms": "3 P + 1 In at 2.16–2.46 Å", "host_atoms_that_moved_over_0.3_bonds": 3, "Lowdin_charge_e": 1.38, "moment_added_to_the_cell_muB": 0.0, "charge_correction_eV": 0.21, "atoms": ["Be 0.00 0.00 0.00", "P 0.02 2.16 -0.02", "P 0.60 -1.03 -1.83", "P 0.58 -1.03 1.84", "In -2.45 0.14 -0.14", "In 3.05 -0.32 2.05", "In 3.07 -0.32 -2.06", "In -1.20 3.07 2.03", "In -1.18 3.08 -2.08", "In 2.33 3.16 -0.01", "In 0.15 -3.58 2.00", "In 0.16 -3.58 -2.01", "In -0.31 -0.32 -4.09", "In -0.33 -0.29 4.09", "P 4.26 -1.20 0.00", "P 3.42 2.22 2.09", "P 3.42 2.23 -2.10"]}, "in_the_perfect_crystal": {"nearest_atoms": "3 P at 2.22 Å", "host_atoms_that_moved_over_0.3_bonds": 0, "Lowdin_charge_e": 1.46, "moment_added_to_the_cell_muB": 0.0, "charge_correction_eV": 0.22, "atoms": ["Be 0.00 0.00 0.00", "P 1.92 0.99 -0.51", "P -0.30 -2.14 -0.51", "P -1.41 0.99 1.40", "In 2.28 -1.61 -0.56", "In 0.98 2.07 1.70", "In -1.63 -1.61 1.70", "P -1.55 1.10 -2.69", "In 0.85 1.96 -2.70", "In -1.56 -1.46 -2.70", "In -2.77 1.96 -0.62", "P -0.30 -2.37 3.69", "P 2.13 1.07 3.69", "P 3.35 -2.37 1.59", "In 2.11 -1.49 3.65"]}}, "notes_on_the_results": {"doubts": ["With the guest taken out again, the dislocation relaxed up to 0.05 eV below the clean cell in r²SCAN. In every method such a fall is taken off the binding of each state whose core has changed in that way, which the main one's hasn't. A state that is only about halfway there is unsure by the whole fall, and a level includes any difference between its two charges' falls.", "Atoms over two bonds from the defect moved by up to 1.8 Å, so the core has shifted or been rebuilt, and the value holds for one defect in each 17 Å of line."]}, "run_times": ["r²SCAN relaxation of the host alone in the dipole's cell, with a search for lower electronic states, in our DFT code (576 atoms): 53 s on one H100.", "a search of a defect's sites and shapes, with the learned potential PET-MAD, 2 runs (576 atoms): 192 to 453 s each on 16 vCPUs (AMD EPYC, Intel Xeon).", "r²SCAN relaxation of the defect in the dipole's cell, with a search for lower electronic states, in our DFT code, 19 runs (577 atoms): 52 to 232 s each on one H100.", "relaxations with a learned potential, and not DFT, 11 runs (577 atoms): 6 to 11 s each on one shared H100.", "r²SCAN relaxation of the host after the guest has left, in the dipole's cell, with a search for lower electronic states, in our DFT code, 2 runs (576 atoms): 80 to 81 s each on one H100.", "HSE06 single point of the defect in the dipole's cell, with a search for lower electronic states, in our DFT code, 2 runs (577 atoms): 124 to 128 s each on one H100.", "HSE06 single point of the host alone in the dipole's cell, with a search for lower electronic states, in our DFT code (576 atoms): 114 s on one H100.", "HSE06 single point of the host after the guest has left, in the dipole's cell, with a search for lower electronic states, in our DFT code (576 atoms): 120 s on one H100.", "r²SCAN relaxation of carriers that the clean core traps, in the dipole's cell, with a search for lower electronic states, in our DFT code (576 atoms): 54 s on one H100.", "HSE06 single point of carriers that the clean core traps, in the dipole's cell, with a search for lower electronic states, in our DFT code (576 atoms): 113 s on one H200.", "r²SCAN relaxation of carriers that the clean core traps, in the dipole's cell, with a search for lower electronic states, in our DFT code (576 atoms): 85 s on one H200.", "dielectric-dependent r²SCAN hybrid single point of the defect in the dipole's cell, with a search for lower electronic states, in our DFT code (577 atoms): 155 s on one H100.", "dielectric-dependent r²SCAN hybrid single point of the host alone in the dipole's cell, with a search for lower electronic states, in our DFT code (576 atoms): 139 s on one H200.", "r²SCAN relaxation of the host alone in the perfect supercell, with a search for lower electronic states, in our DFT code (576 atoms): 46 s on one H100.", "r²SCAN relaxation of the defect in the perfect supercell, with a search for lower electronic states, in our DFT code, 6 runs (577 atoms): 51 to 409 s each on one H100.", "HSE06 single point of the defect in the perfect supercell, with a search for lower electronic states, in our DFT code, 2 runs (577 atoms): 123 to 148 s each on one H100.", "HSE06 single point of the host alone in the perfect supercell, with a search for lower electronic states, in our DFT code (576 atoms): 111 s on one H200.", "dielectric-dependent r²SCAN hybrid single point of the defect in the perfect supercell, with a search for lower electronic states, in our DFT code (577 atoms): 166 s on one H100.", "dielectric-dependent r²SCAN hybrid single point of the host alone in the perfect supercell, with a search for lower electronic states, in our DFT code (576 atoms): 148 s on one H200."]}